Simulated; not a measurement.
{"formula": "Rb2KTlBr4", "space_group": "P2/m", "property": "orbital make-up of the electronic states", "method": {"name": "r²SCAN+rVV10, with Löwdin's projections of the states", "program": "our DFT code", "known_error": "In our tests on 61 crystals, our DFT code and VASP agreed within 0.05 eV on a centre and 1 point on a share nine times in ten, but another choice of orbitals often changes a share by 10 to 60% of itself, and typically moves a centre by 0.1 eV, or by 0.3 for an early metal's d and 0.7 for a metal's p."}, "notes": ["Our DFT code projects the states on free atoms' orbitals, made orthogonal by Löwdin's method, and our own script averages over energy, so counts and shares are approximate.", "A shell's centre is the mean energy of the middle 80% of its filled states, over all its element's atoms, and its marks are the means around their 10% and 90% points. Its count includes its share of the bonds, so a formally empty shell has one too.", "Energies are from the valence-band top, and states are counted down to −17 eV. A shell may have gaps between its marks, so its centre is a mean and needn't be a level. Weight in a distant band can pull a mark far out, and the centre too.", "The shares of the highest filled and the lowest empty state are means over any states that are degenerate with them. Those within 0.3 eV can differ, since a flatter band nearby can outweigh that state.", "The rest of the states lies in shells that aren't named, such as most elements' outer s, or in no orbital, as between the atoms. Most metals' empty p shells aren't projected on, so their neighbours' counts and shares take in part of that weight.", "These states are calculated without spin–orbit coupling, which would split Br 4p, Rb 4p and Tl 6p.", "The remaining notes are on the crystal's structure and ground state.", "Without spin–orbit coupling, the gap in r²SCAN+rVV10 of a halide of Tl or Pb is typically about 10% too narrow.", "With spin–orbit coupling a gap in r²SCAN+rVV10 is usually too narrow, so it needn't be nearer the real one than the gap without."], "values": {"filled_shells": {"Rb 4p": {"electrons_per_atom": 6.0, "centre_eV": -9.46, "lower_mark_eV": -9.5, "upper_mark_eV": -9.4}, "K 3p": {"electrons_per_atom": 6.0, "centre_eV": -12.16, "lower_mark_eV": -12.3, "upper_mark_eV": -12.1}, "Tl 6s": {"electrons_per_atom": 2.0, "centre_eV": -3.21, "lower_mark_eV": -4.1, "upper_mark_eV": -0.1}, "Tl 6p": {"electrons_per_atom": 0.8, "centre_eV": null, "lower_mark_eV": null, "upper_mark_eV": -1.3}, "Br 4p": {"electrons_per_atom": 5.7, "centre_eV": -1.21, "lower_mark_eV": -1.8, "upper_mark_eV": -0.7}}, "shares_within_0.3_eV_of_the_valence_band_top_percent": {"Br 4p": 71, "Tl 6s": 26, "the rest": 3}, "shares_within_0.3_eV_of_the_conduction_band_bottom_percent": {"Tl 6p": 61, "Br 4p": 5, "the rest": 34}, "shares_of_the_highest_filled_state_percent": {"Br 4p": 73, "Tl 6s": 25, "the rest": 2}, "shares_of_the_lowest_empty_state_percent": {"Tl 6p": 57, "Br 4p": 4, "the rest": 38}}, "structure": {"cell": {"a": 8.201, "b": 4.742, "c": 8.236, "beta": 109.42}, "sites": [["Rb", "1a", 0, 0, 0], ["Rb", "1f", 0, 0.5, 0.5], ["K", "1e", 0.5, 0.5, 0], ["Tl", "1g", 0.5, 0, 0.5], ["Br", "2m", 0.2613, 0, 0.7563], ["Br", "2n", 0.2591, 0.5, 0.25]], "relaxed_in": "r²SCAN+rVV10", "starting_structure": "a calculated one from the Alexandria database"}, "ground_state": {"method": "r²SCAN+rVV10", "program": "our DFT code", "energy_above_hull_meV_per_atom": 13, "magnetic_order": "none"}, "notes_on_the_results": {"notes": ["Part of Tl 6p lies far down, among the s bands, which pull its lower mark down to −13.5 eV, and can pull its centre too, which comes out at −3.32 eV, so neither is given as a value.", "The highest energy at which Rb 4p holds most of the states is −9.33 eV, and the next band begins 5.20 eV above that. The highest energy at which K 3p holds most of the states is −12.08 eV, and the next band begins 2.40 eV above that."]}, "run_times": {"this_property": ["Our DFT code, r²SCAN+rVV10 single point with density of states (8 atoms, 96 k-points, 588-point k-mesh for the density of states): 18 s on 16 vCPUs (Intel Xeon)."]}}